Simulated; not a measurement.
{"formula": "SmIrIn2", "space_group": "Cmcm", "property": "electric field gradients and quadrupole couplings", "method": {"name": "r²SCAN", "program": "our DFT code", "known_error": "These runs use's own PAW data, which differ from the ground state's."}, "notes": ["The gradients are for atoms at rest. Vzz is the tensor's principal value of largest size. A coupling is the size of eQVzz/h, for the isotope's tabulated quadrupole moment Q (Stone, IAEA, INDC(NDS)-0833, 2021).", "Spin–orbit coupling is left out, which can move the gradients at and beside Ir and In. In our tests it moved some heavy elements' by next to nothing, and Bi's in Bi₂Se₃ by over half.", "In our tests on five metals of lanthanides with 4f in the core, each relaxed in both codes, our DFT code's and VASP's gradients at atoms other than the lanthanide and Pt differed by up to a quarter, and small ones and their asymmetries by more.", "Any hyperfine field from the 4f moments of Sm is left out.", "The remaining notes are on the crystal's structure and ground state.", "Sm is calculated as trivalent, with its 4f electrons held in the core, so their moment and levels are left out. Its PAW file is pslibrary's, regenerated with an added f projector that was set by agreement with VASP.", "The ground state's values with spin–orbit coupling are our DFT code's without it, plus the changes that VASP finds in r²SCAN, since our DFT code can't add it with our PAW files that hold 4f electrons in the core."], "caution": "Some of these results are doubtful; see the notes after them.", "structure": {"cell": {"a": 4.361, "b": 10.303, "c": 7.958}, "sites": [["Sm", "4c", 0, 0.0701, 0.25], ["Ir", "4c", 0, 0.7806, 0.25], ["In", "8f", 0, 0.3552, 0.0513]], "relaxed_in": "r²SCAN", "starting_structure": "a calculated one from the Materials Project"}, "values": {"sites": {"Sm": {"Vzz_1e21_V_per_m2": null}, "Ir": {"Vzz_1e21_V_per_m2": 11.5, "asymmetry": 0.71, "Vzz_axis": "along b (towards a neighbouring Sm)", "isotope": "191Ir", "quadrupole_coupling_size_MHz": 227, "highest_NQR_line_MHz": 122}, "In": {"Vzz_1e21_V_per_m2": 8.87, "asymmetry": 0.39, "isotope": "115In", "quadrupole_coupling_size_MHz": 166, "highest_NQR_line_MHz": 27.3}}}, "ground_state": {"method": "r²SCAN", "program": "our DFT code", "energy_above_hull_meV_per_atom": 0, "magnetic_order_without_4f_moments": "none"}, "notes_on_the_results": {"notes": ["In 10²¹ V/m², Vzz comes out as +18.6 (asymmetry 0.78) at Sm. That isn't given as a value, since the 4f electrons are frozen as a round shell, which leaves out their own gradient.", "By Löwdin's projections in our DFT code, Ir's d orbitals hold 8.21 electrons, and dxy + dx²−y² − (dxz + dyz)/2 − dz² is −0.04, with z along the axis of Vzz. These counts move charge from anions to cations, so they compare only between sites with like neighbours, and to about 0.03 electron. A positive imbalance makes Vzz more positive, but uneven p orbitals, which aren't counted, often outweigh it.", "The gradient at Ir is less sure than the known error says.", "At In, a coarser mesh of k-points may change the gradient by up to a quarter, or by 0.04 × 10²¹ V/m² where it is small."]}, "run_times": {"this_property": ["Our DFT code, r²SCAN single point with electric field gradients (8 atoms, 2,240 k-points): 2.7 min on 4 vCPUs (Intel Xeon).", "Our DFT code, r²SCAN single point with electric field gradients on a coarser k-mesh as a check (8 atoms, 1,024 k-points): 49 s on 4 vCPUs (Intel Xeon).", "Our DFT code, r²SCAN single point (8 atoms, 540 k-points): 31 s on 4 vCPUs (AMD EPYC).", "Together these used 16 vCPU-minutes."]}}